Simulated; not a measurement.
{"formula": "Ba6Pt2NBr3", "space_group": "C2/m", "property": "Bader charges", "method": {"name": "r²SCAN+rVV10, with Bader's analysis of the density", "program": "our DFT code", "known_error": "In our tests on over 100 crystals, our DFT code's and VASP's mean charges of an element differed by 0.01 e in the median, and by about 0.3 e at most, in perchlorates, where our DFT code's match a calculation with all the electrons."}, "notes": ["A Bader charge is not an oxidation state: in a salt it's usually smaller, and in an alloy it also counts how the atoms share the space.", "Our own script averages the atoms' charges, and gives any maximum of the density on a bond between two like atoms of a non-metal or metalloid to those atoms.", "Electrons between the atoms, as in an electride, count as an atom's unless the density has a maximum there.", "The values leave out spin–orbit coupling."], "structure": {"cell": {"a": 7.59, "b": 13.147, "c": 8.329, "beta": 107.68}, "sites": [["Ba", "4i", 0.2329, 0, 0.7961], ["Ba", "8j", 0.2189, 0.1509, 0.201], ["Pt", "4g", 0, 0.3342, 0], ["N", "2a", 0, 0, 0], ["Br", "2d", 0, 0.5, 0.5], ["Br", "4h", 0, 0.1731, 0.5]], "relaxed_in": "r²SCAN+rVV10", "starting_structure": "a calculated one from the Alexandria database"}, "values": {"mean_charges_e": {"Ba": 1.28, "Pt": -1.62, "N": -1.85, "Br": -0.86}, "mean_basin_volumes_Å3": {"Ba": 28.6, "Pt": 39.9, "N": 21.4, "Br": 41.1}}, "ground_state": {"method": "r²SCAN+rVV10", "program": "our DFT code", "energy_above_hull_meV_per_atom": 31, "magnetic_order": "none"}, "run_times": {"this_property": ["Our DFT code, r²SCAN+rVV10 single point with Bader charges (12 atoms, 240 k-points): 28 s on 16 vCPUs (Intel Xeon)."]}}